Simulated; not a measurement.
{"film": "amorphous In–Ga–Zn oxide (In:Ga:Zn = 1:3:6)", "defect": "an oxygen vacancy", "method": "Plane-wave PAW DFT in VASP 6.6.1, with the potentials In_d, Ga_d_GW, Zn, O and H, at 450 eV, in a periodic amorphous cell of about 72 metal atoms, made self-consistent at the one k-point (¼, ¼, ¼). Each run begins with a rough one in PBEsol, which in a charged cell gives a BRMIX warning, as it starts from neutral atoms. Every run is a single point at a structure that r²SCAN relaxed in our DFT code, in a cell that a learned potential had quenched. A defect's structure is a minimum from a search about one site. It needn't be the lowest there, nor its charge the stable one. The cell has one defect for about 100 O, and a uniform background cancels any charge. Its O are matched to the perfect film's by the least movement, which also names any vacant site, and a distance from the defect is from the nearest of that site and its H. r²SCAN and LAK are meta-GGAs, and HSE06 is a screened hybrid. A hyperfine coupling, as ESR or ENDOR sees it, is between the cell's one unpaired electron and a nucleus, with the atoms at rest, scalar relativity and no spin–orbit coupling. It has an isotropic (Fermi contact) part and a dipolar one, and its principal values include both. The core's polarisation is included for O, and left out for the metals. The nuclear g-factors are 5.586 for ¹H, −0.758 for ¹⁷O, 1.231 for ¹¹⁵In, 1.344 for ⁶⁹Ga and 0.350 for ⁶⁷Zn, from PySCF's table. An atom's spin is that within its own sphere, so the atoms' spins add up to less than one, and H's small sphere holds only about 37% of a neutral H atom's. The spread is the share of the atoms over which the spin lies, by the participation ratio of their spins' sizes. The pattern's standard deviation is that in field of all the ESR lines together, resolved splittings included, from the couplings of all the cell's In, Ga and H, taken as those isotopes, over all directions, at a g of 2 and in a much greater field. It isn't one line's width, and where one nucleus gives most of it, ESR may see separate lines. In, Ga and Zn count as bonded to O within 2.65, 2.35 and 2.5 Å, and to H within 2.45, 2.2 and 2.25, and H to O within 1.3.", "film's_making": "The film is modelled by 8 cubic, periodic and stoichiometric cells of 154 atoms, with no surface and no hydrogen of their own. A learned potential cooled each from a melt, at 10 K/ps from 1,900 to 700 K, at no pressure. r²SCAN relaxed the cells to zero pressure, though a cube keeps a shear stress of about 1 GPa, and aged them: it put a vacancy (neutral, and +2) or a proton at each O, or a hydride beside each metal atom, relaxed, undid that and relaxed again, and kept any form that was over 0.04 eV lower with no O–O or metal–metal bond. A wider search can still find lower ones. A sputtered or ALD film isn't made so, and its structure may differ.", "known_errors": "Such a form is almost never the stable one, and many sites have none. Of about 2,100, 99% lay over the mean of the two neighbouring charges in HSE06, and a neutral H atom by 1.7 to 3.2 eV. In eight small radicals in r²SCAN, each element's largest principal values were on average within 3% of those of PySCF with all electrons. In another, whose spin lies in a p orbital of O, r²SCAN's isotropic part there was 50% too large, and HSE06's 4%. At a Zn with spin in its d shell, the core's term that is left out can exceed the isotropic coupling. In six defects' cells in r²SCAN, four k-points moved the largest isotropic coupling by at most 3%, though in three the gap closed, so a larger cell, which wasn't tried, might not hold the electron so. LAK's and HSE06's values are at r²SCAN's structure, and would differ at their own. No second code has repeated a film.", "lab_check": "Against the largest principal values at ten nuclei, of interstitial Zn in ZnSe, H in CaF₂, muonium in MgO and the radicals ZnH, GaO and InO, HSE06's median miss was 5%, with eight within 30%, which passes our bars of 15% and three quarters. r²SCAN's was 5%, and LAK's 6%. But the only Ga and In among them, in GaO and InO, were 46 and 68% too small in HSE06, 30 and 44% in r²SCAN, and 10 and 12% in LAK. We found no measured coupling of a vacancy, or in a film.", "series": "Hyperfine couplings: oxygen vacancies in amorphous In–Ga–Zn oxide (In:Ga:Zn = 1:3:6)", "cell": {"name": "cell 1, site 138", "atoms_with_no_defect": "In7 Ga21 Zn42 O84", "side_Å": 12.53, "film's_density_g/cm³": 5.44}, "charge": "+1", "metals_about_the_vacant_site_in_the_perfect_film": "Ga2Zn2", "atoms_within_4_Å_of_the_defect_or_described_below,_by_their_numbers_in_this_cell,_xyz_in_Å": "the vacant site: 0.00 0.00 0.00; Ga 15: 1.41 -0.18 -1.15; Zn 69: -0.93 0.97 -1.76; Zn 50: -0.55 -2.12 1.00; O 134: -0.38 -0.76 2.63; O 108: 2.80 0.61 -0.31; O 126: 0.77 0.67 -2.71; Ga 25: -0.48 1.05 2.79; O 84: -1.91 1.61 1.72; Zn 42: 2.45 1.22 1.46; O 123: -0.78 -2.94 -0.69; O 86: 1.79 -1.79 -1.88; O 147: -2.13 -0.39 -2.33; O 74: 0.99 1.99 2.35; O 145: -1.66 2.57 -1.20; Zn 63: -3.08 0.01 1.17; O 130: -2.49 -1.84 1.39; Zn 39: -1.47 -2.24 -2.34; Zn 34: 1.42 -1.46 3.08; O 79: 1.06 -2.99 1.92; Zn 66: -1.83 3.23 0.58; In 1: 3.59 -2.73 -1.82; Zn 29: 4.31 1.63 -0.78; Zn 46: 1.16 1.62 -4.37", "about_this_form": ["In r²SCAN this form's highest filled level lies over the conduction edge or within 0.6 eV of it, so in a larger cell the band may take its electrons."], "electrons": "one more than O²⁻, OH⁻, H⁻ and H₂ need", "spin's_spread": {"r²SCAN": 0.045, "LAK": 0.045, "HSE06": 0.037}, "atom_with_the_most_spin_in_its_sphere": {"r²SCAN": "Ga 15", "LAK": "Ga 15", "HSE06": "Ga 15"}, "nuclei,_which_are_any_H_and_the_atoms_with_the_most_spin_or_contact_density": [{"nucleus": "⁶⁹Ga of atom 15", "neighbours": "O at 1.81, 1.81 and 1.89 Å; nearest metal Zn at 2.68 Å", "from_the_defect_Å": 1.83, "in_the_perfect_film": "O at 1.79, 1.82, 1.86 and 1.89 Å; nearest metal Zn at 2.77 Å", "moved_from_there_Å": 0.11, "spin_in_s,_p_and_d": {"r²SCAN": "0.090 0.099 0.008", "LAK": "0.093 0.098 0.007", "HSE06": "0.096 0.105 0.011"}, "isotropic_coupling_MHz": {"r²SCAN": 1729, "LAK": 1792, "HSE06": 1820}, "principal_values_MHz": {"r²SCAN": [1662, 1666, 1859], "LAK": [1721, 1724, 1931], "HSE06": [1747, 1752, 1959]}}, {"nucleus": "¹⁷O of atom 126", "neighbours_(and_how_many_O_each_metal_has)": "Ga at 1.89 Å (3 O), Zn at 1.95 Å (4 O), Zn at 1.98 Å (3 O), Zn at 2.24 Å (5 O)", "from_the_defect_Å": 2.9, "in_the_perfect_film": "Ga at 1.86 Å (4 O), Zn at 1.93 Å (4 O), Zn at 2.06 Å (4 O), Zn at 2.23 Å (5 O)", "moved_from_there_Å": 0.1, "spin_in_s,_p_and_d": {"r²SCAN": "0.009 0.065 0.000", "LAK": "0.009 0.067 0.000", "HSE06": "0.010 0.066 0.000"}, "isotropic_coupling_MHz": {"r²SCAN": -86, "LAK": -87, "HSE06": -89}, "principal_values_MHz": {"r²SCAN": [-73, -73, -112], "LAK": [-75, -75, -112], "HSE06": [-75, -76, -116]}}, {"nucleus": "¹⁷O of atom 108", "neighbours_(and_how_many_O_each_metal_has)": "Ga at 1.81 Å (3 O), Zn at 1.87 Å (4 O), Zn at 1.91 Å (4 O)", "from_the_defect_Å": 2.89, "in_the_perfect_film": "Ga at 1.79 Å (4 O), Zn at 1.86 Å (4 O), Zn at 1.94 Å (4 O)", "moved_from_there_Å": 0.12, "spin_in_s,_p_and_d": {"r²SCAN": "0.008 0.038 0.000", "LAK": "0.008 0.044 0.000", "HSE06": "0.008 0.038 0.000"}, "isotropic_coupling_MHz": {"r²SCAN": -70.9, "LAK": -72.0, "HSE06": -72.6}, "principal_values_MHz": {"r²SCAN": [-62.6, -63.2, -87.0], "LAK": [-63.9, -64.0, -88.2], "HSE06": [-63.7, -64.7, -89.3]}}, {"nucleus": "⁶⁷Zn of atom 69", "neighbours": "O at 1.84, 1.90 and 1.98 Å; nearest metal Ga at 2.68 Å", "from_the_defect_Å": 2.21, "in_the_perfect_film": "O at 1.86, 1.90, 2.06 and 2.11 Å; nearest metal Ga at 2.77 Å", "moved_from_there_Å": 0.22, "spin_in_s,_p_and_d": {"r²SCAN": "0.004 0.015 0.014", "LAK": "0.003 0.015 0.015", "HSE06": "0.006 0.016 0.012"}, "isotropic_coupling_MHz": {"r²SCAN": 18.8, "LAK": 12.1, "HSE06": 23.5}, "principal_values_MHz": {"r²SCAN": [13.0, 15.0, 28.2], "LAK": [5.9, 8.0, 22.4], "HSE06": [17.8, 19.5, 33.0]}}, {"nucleus": "⁶⁷Zn of atom 46", "neighbours": "O at 1.93, 1.95, 1.98 and 2.16 Å; nearest metal Ga at 2.76 Å", "from_the_defect_Å": 4.8, "in_the_perfect_film": "O at 1.93, 1.94, 1.97 and 2.24 Å; nearest metal Ga at 2.79 Å", "moved_from_there_Å": 0.12, "spin_in_s,_p_and_d": {"r²SCAN": "0.008 0.005 0.003", "LAK": "0.007 0.005 0.003", "HSE06": "0.007 0.005 0.002"}, "isotropic_coupling_MHz": {"r²SCAN": 34.6, "LAK": 31.8, "HSE06": 31.8}, "principal_values_MHz": {"r²SCAN": [32.8, 34.3, 36.8], "LAK": [30.1, 31.4, 34.0], "HSE06": [30.3, 31.2, 34.0]}}, {"nucleus": "⁶⁷Zn of atom 29", "neighbours": "O at 1.87, 1.91, 1.93 and 2.24 Å; nearest metal Zn at 2.94 Å", "from_the_defect_Å": 4.67, "in_the_perfect_film": "O at 1.86, 1.90, 1.92 and 2.28 Å; nearest metal Zn at 2.91 Å", "moved_from_there_Å": 0.08, "spin_in_s,_p_and_d": {"r²SCAN": "0.008 0.005 0.000", "LAK": "0.007 0.005 0.000", "HSE06": "0.007 0.005 0.000"}, "isotropic_coupling_MHz": {"r²SCAN": 35.3, "LAK": 33.0, "HSE06": 32.0}, "principal_values_MHz": {"r²SCAN": [34.3, 34.7, 37.0], "LAK": [32.0, 32.4, 34.7], "HSE06": [31.1, 31.3, 33.7]}}, {"nucleus": "¹¹⁵In of atom 1", "neighbours": "O at 2.03, 2.11, 2.14, 2.19 and 2.41 Å; nearest metal Ga at 3.18 Å", "from_the_defect_Å": 4.86, "in_the_perfect_film": "O at 2.03, 2.09, 2.13, 2.19 and 2.47 Å; nearest metal Ga at 3.20 Å", "moved_from_there_Å": 0.04, "spin_in_s,_p_and_d": {"r²SCAN": "0.006 0.002 0.000", "LAK": "0.005 0.002 0.000", "HSE06": "0.006 0.002 0.000"}, "isotropic_coupling_MHz": {"r²SCAN": 173, "LAK": 141, "HSE06": 156}, "principal_values_MHz": {"r²SCAN": [170, 171, 177], "LAK": [138, 138, 145], "HSE06": [154, 154, 162]}}], "ESR_pattern's_standard_deviation_mT": {"whole": {"r²SCAN": 71.5, "LAK": 73.2, "HSE06": 74.6}, "without_the_nucleus_that_adds_most": {"r²SCAN": 18.3, "LAK": 14.8, "HSE06": 16.2}}, "run_times": ["r²SCAN single point with spin, and hyperfine couplings, in VASP (153 atoms): 1,283 s on 16 vCPUs (Intel Xeon).", "LAK single point with spin, and hyperfine couplings, in VASP (153 atoms): 2,094 s on 16 vCPUs (AMD EPYC).", "HSE06 single point with spin, and hyperfine couplings, in VASP (153 atoms): 3,053 s on 32 vCPUs (Intel Xeon)."]}